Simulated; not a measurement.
{"formula": "Sc4P2SeS", "space_group": "I-4m2", "property": "electric field gradients and quadrupole couplings", "method": {"name": "r²SCAN", "program": "dft", "known_error": "In our tests on 74 crystals, 83 quadrupole couplings of various elements lay typically 10% from the measured ones, and within 25% four times in five, though small ones can be far off."}, "notes": ["The gradients are for atoms at rest. Vzz is the tensor's principal value of largest size. A coupling is the size of eQVzz/h, for the isotope's tabulated quadrupole moment Q (Stone, IAEA, INDC(NDS)-0833, 2021). A site's number counts its element's sites in the structure's order."], "values": {"sites": {"Sc1": {"Vzz_1e21_V_per_m2": 2.27, "asymmetry": 0.77, "Vzz_axis": "at right angles to c (towards a neighbouring S)", "isotope": "45Sc", "quadrupole_coupling_size_MHz": 12.1, "highest_NQR_line_MHz": 2.42}, "Sc2": {"Vzz_1e21_V_per_m2": -1.84, "asymmetry": 0.59, "Vzz_axis": "at right angles to c (towards a neighbouring P)", "isotope": "45Sc", "quadrupole_coupling_size_MHz": 9.81, "highest_NQR_line_MHz": 2.03}, "P1": {"Vzz_1e21_V_per_m2": -1.46, "asymmetry": 0.0}, "P2": {"Vzz_1e21_V_per_m2": -0.92, "asymmetry": 0.0}, "Se": {"Vzz_1e21_V_per_m2": 3.05, "asymmetry": 0.0}, "S": {"Vzz_1e21_V_per_m2": 0.86, "asymmetry": 0.0, "isotope": "33S", "quadrupole_coupling_size_MHz": 1.45, "highest_NQR_line_MHz": 0.725}}}, "structure": {"cell": {"a": 5.318, "c": 10.705}, "sites": [["Sc", "4e", 0, 0, 0.2395], ["Sc", "4f", 0, 0.5, 0.0069], ["P", "2a", 0, 0, 0], ["P", "2c", 0, 0.5, 0.25], ["Se", "2b", 0, 0, 0.5], ["S", "2d", 0, 0.5, 0.75]], "relaxed_in": "r²SCAN", "starting_structure": "a calculated one from the Alexandria database"}, "ground_state": {"method": "r²SCAN", "program": "dft", "energy_above_hull_meV_per_atom": 21, "magnetic_order": "none"}, "notes_on_the_results": {"notes": ["At P1, P2, Se and S, a coarser mesh of k-points may change the gradient by up to a quarter, or by 0.04 × 10²¹ V/m² where it is small."]}, "run_times": {"this_property": ["r²SCAN single point with electric field gradients (8 atoms, 3,200 k-points): 15 s on 16 vCPUs (AMD EPYC).", "r²SCAN single point with electric field gradients (8 atoms, 1,152 k-points): 26 s on 4 vCPUs (AMD EPYC).", "Together these used 5.7 vCPU-minutes."]}}